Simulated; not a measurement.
{"formula": "Fe5Pt", "space_group": "Cmmm", "property": "magnetic ground state among collinear orders", "method": {"name": "r²SCAN", "program": "dft", "known_error": "On metals of V to Ni other than oxides and halides in our tests, it told rightly whether a magnet has a net moment or is an antiferromagnet in 82 of 96, made strong magnets' net moments 14% too large on average, and gave moments to 13 of 22 that have no magnetic order. Its competing phases and elements may have used one too. Put on one zero, their energies agreed within 0.13 meV per atom in nine of ten, but about one magnetic run in fifty ended in another state."}, "notes": ["The moments are spins alone, and a site's is that within a sphere whose radius is about 0.4 of its atom's shortest bond.", "A label such as Fe1 counts that element's sites, in the structure's order.", "The values with spin–orbit coupling rest on a further run, with no atom moved and the spins started along c. All the others leave it out.", "Moments that are too large can reverse the polarisation's sign, as they do in iron.", "r²SCAN puts the magnetic metals Cr, Fe and Co too low in energy beside many of their compounds, so one that has been made can seem unstable, most of all where that element is among its competing phases.", "In our tests r²SCAN made most magnetic metals' net moments too large, a few by over half. A weak moment can be several times too large, and even a large one may not be real."], "caution": "Some of these results are doubtful; see the notes after them.", "structure": {"cell": {"a": 2.899, "b": 12.449, "c": 4.186}, "sites": [["Fe", "2a", 0, 0, 0], ["Fe", "4i", 0, 0.3319, 0], ["Fe", "4j", 0, 0.1719, 0.5], ["Pt", "2c", 0.5, 0, 0.5]], "relaxed_in": "r²SCAN", "starting_structure": "a calculated one from the Alexandria database"}, "values": {"magnetic_order": "ferromagnetic", "kind_of_order_is_decided_in_this_method": true, "net_moment_μB_per_formula_unit": 14.74, "magnetisation_T": 2.27, "site_moments_μB": {"Fe1": 3.09, "Fe2": 2.88, "Fe3": 2.95, "Pt": 0.6}, "spin_polarisation_at_fermi_level_percent": -42, "with_spin_orbit": {"sizes_of_spin_moments_μB": {"Fe": {"from": 2.9, "to": 3.1}, "Pt": 0.61}, "net_spin_moment_μB_per_formula_unit": 14.83}, "without_it_on_the_same_k_points": {"sizes_of_spin_moments_μB": {"Fe": {"from": 2.9, "to": 3.11}, "Pt": 0.62}, "net_spin_moment_μB_per_formula_unit": 14.87}, "list_of_orders": [{"order": "parallel spins", "energy_meV_per_magnetic_atom": 0}, {"order": "spins opposed in none of the Fe3–Fe3 pairs at 2.42 Å, none of the Fe2–Fe2 pairs at 2.50 Å, half of the Fe1–Fe2 pairs at 2.55 Å and none of the Fe2–Fe3 pairs at 2.55 Å", "energy_meV_per_magnetic_atom": 116}, {"order": "spins opposed in none of the Fe3–Fe3 pairs at 2.42 Å, none of the Fe2–Fe2 pairs at 2.50 Å, none of the Fe1–Fe2 pairs at 2.55 Å and half of the Fe2–Fe3 pairs at 2.55 Å", "energy_meV_per_magnetic_atom": 185}, {"order": "spins opposed in all of the Fe3–Fe3 pairs at 2.42 Å, all of the Fe2–Fe2 pairs at 2.50 Å, none of the Fe1–Fe2 pairs at 2.55 Å and none of the Fe2–Fe3 pairs at 2.55 Å", "energy_meV_per_magnetic_atom": 211}]}, "ground_state": {"method": "r²SCAN", "program": "dft", "energy_above_hull_meV_per_atom": 27}, "notes_on_the_results": {"notes": ["By their coarse meshes of k-points, the list's energies can be several meV off.", "The polarisation is averaged over about 0.1 eV, and is negative since it favours the minority spin.", "The crystal lies 27 meV per atom above another structure of this formula, one from Alexandria in space group Cmmm too but with its atoms arranged differently.", "This is the lowest state found from 28 collinear starts. The list's distances and energies, per Fe, are from rougher runs with fewer k-points, on the structure relaxed from parallel spins. With the two compared states relaxed and with the full k-points, the best other state lies 108 meV per Fe higher. The list leaves out further states, from +186 up."]}}